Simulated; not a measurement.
{"material": "amorphous B₀.₅Sc₀.₅O₁.₂₉N₀.₁₄ on 4H-SiC", "family": "amorphous insulators on GaN and silicon carbide", "design": {"channel": "4H-SiC", "host": "Sc", "guest": "B", "share": 0.5, "nitrogen": 0.1}, "what": "one periodic stack of amorphous B₀.₅Sc₀.₅O₁.₂₉N₀.₁₄ and 4H-SiC(0001), with two interfaces", "formula": "Sc23B23C120H24N8O69Si120", "method": "Quenched from the melt with the learned potential PET-MAD, and partly relaxed in r²SCAN with the channel's inner planes held. The barriers use this stack's line-up, HSE06 edges for the channel, and dielectric-dependent PBE0 edges for the vibrating glass. The channel is two mirrored halves, whose backs are capped with hydrogen and face each other across a gap.", "check_against_measurements": {"summary": "Barriers for holes were compared with 18 photoemission values from three groups, mostly of simple oxides on GaN. A change of insulator within one group's values was 0.63 eV off, against 1.03 eV for predicting no change, but among the metal oxides alone it was hardly better than predicting no change. Barriers for electrons failed the same check (1.6 eV off, no better than no change), and oxynitrides, the interface's own dipole and the other properties are unchecked.", "properties": {"barrier for holes": {"bar": "missed, with an error in a change of 0.63 eV, where 0.5 was allowed and predicting no change gives 1.03", "least_change_taken_as_resolved": "0.65 eV"}}, "failed": {"barrier for electrons": "an error in a change of 1.63 eV, against a bar of 0.50 and 1.60 for predicting no change"}}, "known_limit": "Against 12 measured cases on GaN and SiC, ten of this method's conduction edges were within about 0.8 eV, as often high as low. MgO's was about 3 eV too low, and that of an oxide of Al and Ti 1.5 eV too high. So a change in the barrier for electrons between insulators was no better than predicting none.", "caveats": ["By our own rule, a cell is partly crystallised if its cations' strongest Bragg peak is over half a perfect crystal's. Glassy ones have 0.15 to 0.4 of it, and some lie between.", "The hybrid's gaps of these glasses can miss those of real films by about 2 eV either way. Silica's is 9.9 eV against a measured 8.9 (Afanas'ev and Stesmans, 2000), and MgO's barriers on GaN are 2.3 eV for holes and 0.1 for electrons, against a measured 1.2 and 2.8 (Supardan and colleagues, 2019)."], "quench_ps": 13.8, "partly_crystallised": false, "strongest_bragg_peak_of_the_cations": 0.166, "barriers_ev": {"electrons": 1.641, "holes": 1.823}, "r2scan_gap_at_one_k_point_ev": 1.857, "largest_force_left_ev_angstrom": 0.056, "structure_from_learned_potential": {"lattice_angstrom": [[9.228, 5.328, 0.0], [-9.228, 5.328, 0.0], [0.0, 0.0, 45.994]], "sites_fractional": [["Si", 0.0001, 0.5018, 0.5959], ["Si", 0.1741, 0.8368, 0.5963], ["Si", 0.9986, 0.999, 0.5951], ["Si", 0.1665, 0.3336, 0.5942], ["Si", 0.3321, 0.6632, 0.5965], ["Si", 0.3273, 0.1731, 0.5977], ["Si", 0.5065, 0.5033, 0.596], ["Si", 0.6666, 0.8327, 0.5947], ["Si", 0.497, 0.9993, 0.5942], ["Si", 0.6652, 0.3322, 0.596], ["Si", 0.8345, 0.6687, 0.5956], ["Si", 0.8298, 0.1628, 0.5955], ["C", 0.1675, 0.6675, 0.5824], ["C", 0.3336, 0.0068, 0.5829], ["C", 0.1639, 0.1668, 0.5814], ["C", 0.3361, 0.5002, 0.5822], ["C", 0.4979, 0.8323, 0.5821], ["C", 0.499, 0.3329, 0.5827], ["C", 0.6684, 0.6685, 0.5812], ["C", 0.8323, 0.9994, 0.5816], ["C", 0.6647, 0.1656, 0.5821], ["C", 0.8324, 0.499, 0.5825], ["C", 0.0049, 0.8339, 0.5827], ["C", 0.9981, 0.3329, 0.5827], ["Si", 0.1666, 0.6669, 0.5413], ["Si", 0.3331, 0.0018, 0.5413], ["Si", 0.1666, 0.1666, 0.5408], ["Si", 0.3343, 0.5003, 0.5412], ["Si", 0.4994, 0.8327, 0.541], ["Si", 0.4995, 0.333, 0.5415], ["Si", 0.6667, 0.6667, 0.5408], ["Si", 0.8332, 0.9999, 0.5408], ["Si", 0.6661, 0.1665, 0.5409], ["Si", 0.833, 0.4998, 0.5413], ["Si", 0.0012, 0.8332, 0.5414], ["Si", 0.9995, 0.3331, 0.5412], ["C", 0.1667, 0.5, 0.5275], ["C", 0.3333, 0.8333, 0.5275], ["C", 0.1667, 1.0, 0.5275], ["C", 0.3333, 0.3333, 0.5275], ["C", 0.5, 0.6667, 0.5275], ["C", 0.5, 0.1667, 0.5275], ["C", 0.6667, 0.5, 0.5275], ["C", 0.8333, 0.8333, 0.5275], ["C", 0.6667, 1.0, 0.5275], ["C", 0.8333, 0.3333, 0.5275], ["C", 0.0, 0.6667, 0.5275], ["C", 0.0, 0.1667, 0.5275], ["Si", 0.1667, 0.5, 0.4863], ["Si", 0.3333, 0.8333, 0.4863], ["Si", 0.1667, 1.0, 0.4863], ["Si", 0.3333, 0.3333, 0.4863], ["Si", 0.5, 0.6667, 0.4863], ["Si", 0.5, 0.1667, 0.4863], ["Si", 0.6667, 0.5, 0.4863], ["Si", 0.8333, 0.8333, 0.4863], ["Si", 0.6667, 1.0, 0.4863], ["Si", 0.8333, 0.3333, 0.4863], ["Si", 0.0, 0.6667, 0.4863], ["Si", 0.0, 0.1667, 0.4863], ["C", 0.1667, 0.6667, 0.4726], ["C", 0.3333, 0.0, 0.4726], ["C", 0.1667, 0.1667, 0.4726], ["C", 0.3333, 0.5, 0.4726], ["C", 0.5, 0.8333, 0.4726], ["C", 0.5, 0.3333, 0.4726], ["C", 0.6667, 0.6667, 0.4726], ["C", 0.8333, 0.0, 0.4726], ["C", 0.6667, 0.1667, 0.4726], ["C", 0.8333, 0.5, 0.4726], ["C", 0.0, 0.8333, 0.4726], ["C", 0.0, 0.3333, 0.4726], ["Si", 0.1667, 0.6667, 0.4316], ["Si", 0.3333, 0.0, 0.4316], ["Si", 0.1667, 0.1667, 0.4316], ["Si", 0.3333, 0.5, 0.4316], ["Si", 0.5, 0.8333, 0.4316], ["Si", 0.5, 0.3333, 0.4316], ["Si", 0.6667, 0.6667, 0.4316], ["Si", 0.8333, 0.0, 0.4316], ["Si", 0.6667, 0.1667, 0.4316], ["Si", 0.8333, 0.5, 0.4316], ["Si", 0.0, 0.8333, 0.4316], ["Si", 0.0, 0.3333, 0.4316], ["C", 1.0, 0.5, 0.418], ["C", 0.1667, 0.8333, 0.418], ["C", 0.0, 0.0, 0.418], ["C", 0.1667, 0.3333, 0.418], ["C", 0.3333, 0.6667, 0.418], ["C", 0.3333, 0.1667, 0.418], ["C", 0.5, 0.5, 0.418], ["C", 0.6667, 0.8333, 0.418], ["C", 0.5, 1.0, 0.418], ["C", 0.6667, 0.3333, 0.418], ["C", 0.8333, 0.6667, 0.418], ["C", 0.8333, 0.1667, 0.418], ["Si", 1.0, 0.5, 0.3768], ["Si", 0.1667, 0.8333, 0.3768], ["Si", 0.0, 0.0, 0.3768], ["Si", 0.1667, 0.3333, 0.3768], ["Si", 0.3333, 0.6667, 0.3768], ["Si", 0.3333, 0.1667, 0.3768], ["Si", 0.5, 0.5, 0.3768], ["Si", 0.6667, 0.8333, 0.3768], ["Si", 0.5, 1.0, 0.3768], ["Si", 0.6667, 0.3333, 0.3768], ["Si", 0.8333, 0.6667, 0.3768], ["Si", 0.8333, 0.1667, 0.3768], ["C", 0.1667, 0.6667, 0.3631], ["C", 0.3333, 0.0, 0.3631], ["C", 0.1667, 0.1667, 0.3631], ["C", 0.3333, 0.5, 0.3631], ["C", 0.5, 0.8333, 0.3631], ["C", 0.5, 0.3333, 0.3631], ["C", 0.6667, 0.6667, 0.3631], ["C", 0.8333, 0.0, 0.3631], ["C", 0.6667, 0.1667, 0.3631], ["C", 0.8333, 0.5, 0.3631], ["C", 0.0, 0.8333, 0.3631], ["C", 0.0, 0.3333, 0.3631], ["H", 0.1667, 0.6667, 0.3399], ["H", 0.3333, 0.0, 0.3399], ["H", 0.1667, 0.1667, 0.3399], ["H", 0.3333, 0.5, 0.3399], ["H", 0.5, 0.8333, 0.3399], ["H", 0.5, 0.3333, 0.3399], ["H", 0.6667, 0.6667, 0.3399], ["H", 0.8333, 0.0, 0.3399], ["H", 0.6667, 0.1667, 0.3399], ["H", 0.8333, 0.5, 0.3399], ["H", 0.0, 0.8333, 0.3399], ["H", 0.0, 0.3333, 0.3399], ["Si", 0.99, 0.4966, 0.9998], ["Si", 0.1724, 0.8336, 0.0002], ["Si", 0.005, 0.0014, 0.9983], ["Si", 0.1666, 0.3348, 0.9987], ["Si", 0.3351, 0.6671, 0.9989], ["Si", 0.3308, 0.1652, 0.9994], ["Si", 0.4971, 0.4951, 0.9996], ["Si", 0.6642, 0.8335, 0.0075], ["Si", 0.5015, 0.0078, 0.0012], ["Si", 0.6656, 0.3432, 0.9991], ["Si", 0.8387, 0.6727, 0.9988], ["Si", 0.8284, 0.1669, 0.9991], ["C", 0.1644, 0.6622, 0.0125], ["C", 0.3338, 0.0014, 0.0148], ["C", 0.1655, 0.1686, 0.0133], ["C", 0.3347, 0.5007, 0.0132], ["C", 0.4993, 0.8368, 0.0143], ["C", 0.4979, 0.3326, 0.0136], ["C", 0.6654, 0.6657, 0.0125], ["C", 0.8342, 0.0012, 0.0121], ["C", 0.6686, 0.1748, 0.0132], ["C", 0.8312, 0.5048, 0.0143], ["C", 0.0039, 0.8359, 0.0133], ["C", 0.9968, 0.3317, 0.0123], ["Si", 0.1657, 0.6653, 0.0542], ["Si", 0.3331, 0.0006, 0.055], ["Si", 0.1668, 0.167, 0.0543], ["Si", 0.3332, 0.4995, 0.0543], ["Si", 0.4991, 0.8337, 0.0557], ["Si", 0.4993, 0.3327, 0.0546], ["Si", 0.6662, 0.6655, 0.0551], ["Si", 0.8345, 0.0012, 0.055], ["Si", 0.6674, 0.1693, 0.0545], ["Si", 0.8333, 0.5011, 0.0548], ["Si", 0.0015, 0.8339, 0.0543], ["Si", 0.9994, 0.3332, 0.0541], ["C", 0.1667, 0.5, 0.0683], ["C", 0.3333, 0.8333, 0.0683], ["C", 0.1667, 1.0, 0.0683], ["C", 0.3333, 0.3333, 0.0683], ["C", 0.5, 0.6667, 0.0683], ["C", 0.5, 0.1667, 0.0683], ["C", 0.6667, 0.5, 0.0683], ["C", 0.8333, 0.8333, 0.0683], ["C", 0.6667, 1.0, 0.0683], ["C", 0.8333, 0.3333, 0.0683], ["C", 0.0, 0.6667, 0.0683], ["C", 0.0, 0.1667, 0.0683], ["Si", 0.1667, 0.5, 0.1095], ["Si", 0.3333, 0.8333, 0.1095], ["Si", 0.1667, 1.0, 0.1095], ["Si", 0.3333, 0.3333, 0.1095], ["Si", 0.5, 0.6667, 0.1095], ["Si", 0.5, 0.1667, 0.1095], ["Si", 0.6667, 0.5, 0.1095], ["Si", 0.8333, 0.8333, 0.1095], ["Si", 0.6667, 1.0, 0.1095], ["Si", 0.8333, 0.3333, 0.1095], ["Si", 0.0, 0.6667, 0.1095], ["Si", 0.0, 0.1667, 0.1095], ["C", 0.1667, 0.6667, 0.1232], ["C", 0.3333, 0.0, 0.1232], ["C", 0.1667, 0.1667, 0.1232], ["C", 0.3333, 0.5, 0.1232], ["C", 0.5, 0.8333, 0.1232], ["C", 0.5, 0.3333, 0.1232], ["C", 0.6667, 0.6667, 0.1232], ["C", 0.8333, 0.0, 0.1232], ["C", 0.6667, 0.1667, 0.1232], ["C", 0.8333, 0.5, 0.1232], ["C", 0.0, 0.8333, 0.1232], ["C", 0.0, 0.3333, 0.1232], ["Si", 0.1667, 0.6667, 0.1642], ["Si", 0.3333, 0.0, 0.1642], ["Si", 0.1667, 0.1667, 0.1642], ["Si", 0.3333, 0.5, 0.1642], ["Si", 0.5, 0.8333, 0.1642], ["Si", 0.5, 0.3333, 0.1642], ["Si", 0.6667, 0.6667, 0.1642], ["Si", 0.8333, 0.0, 0.1642], ["Si", 0.6667, 0.1667, 0.1642], ["Si", 0.8333, 0.5, 0.1642], ["Si", 0.0, 0.8333, 0.1642], ["Si", 0.0, 0.3333, 0.1642], ["C", 1.0, 0.5, 0.1778], ["C", 0.1667, 0.8333, 0.1778], ["C", 0.0, 0.0, 0.1778], ["C", 0.1667, 0.3333, 0.1778], ["C", 0.3333, 0.6667, 0.1778], ["C", 0.3333, 0.1667, 0.1778], ["C", 0.5, 0.5, 0.1778], ["C", 0.6667, 0.8333, 0.1778], ["C", 0.5, 1.0, 0.1778], ["C", 0.6667, 0.3333, 0.1778], ["C", 0.8333, 0.6667, 0.1778], ["C", 0.8333, 0.1667, 0.1778], ["Si", 1.0, 0.5, 0.219], ["Si", 0.1667, 0.8333, 0.219], ["Si", 0.0, 0.0, 0.219], ["Si", 0.1667, 0.3333, 0.219], ["Si", 0.3333, 0.6667, 0.219], ["Si", 0.3333, 0.1667, 0.219], ["Si", 0.5, 0.5, 0.219], ["Si", 0.6667, 0.8333, 0.219], ["Si", 0.5, 1.0, 0.219], ["Si", 0.6667, 0.3333, 0.219], ["Si", 0.8333, 0.6667, 0.219], ["Si", 0.8333, 0.1667, 0.219], ["C", 0.1667, 0.6667, 0.2327], ["C", 0.3333, 0.0, 0.2327], ["C", 0.1667, 0.1667, 0.2327], ["C", 0.3333, 0.5, 0.2327], ["C", 0.5, 0.8333, 0.2327], ["C", 0.5, 0.3333, 0.2327], ["C", 0.6667, 0.6667, 0.2327], ["C", 0.8333, 0.0, 0.2327], ["C", 0.6667, 0.1667, 0.2327], ["C", 0.8333, 0.5, 0.2327], ["C", 0.0, 0.8333, 0.2327], ["C", 0.0, 0.3333, 0.2327], ["H", 0.1667, 0.6667, 0.2559], ["H", 0.3333, 0.0, 0.2559], ["H", 0.1667, 0.1667, 0.2559], ["H", 0.3333, 0.5, 0.2559], ["H", 0.5, 0.8333, 0.2559], ["H", 0.5, 0.3333, 0.2559], ["H", 0.6667, 0.6667, 0.2559], ["H", 0.8333, 0.0, 0.2559], ["H", 0.6667, 0.1667, 0.2559], ["H", 0.8333, 0.5, 0.2559], ["H", 0.0, 0.8333, 0.2559], ["H", 0.0, 0.3333, 0.2559], ["O", 0.8073, 0.1517, 0.631], ["Sc", 0.7369, 0.7667, 0.7738], ["O", 0.0138, 0.9184, 0.7662], ["B", 0.0015, 0.7277, 0.6877], ["O", 0.561, 0.6278, 0.7505], ["N", 0.2184, 0.9507, 0.8637], ["Sc", 0.514, 0.3306, 0.6594], ["B", 0.5704, 0.4173, 0.946], ["O", 0.1003, 0.8769, 0.6886], ["B", 0.7474, 0.5265, 0.6909], ["Sc", 0.9889, 0.5463, 0.7685], ["N", 0.8414, 0.6789, 0.9623], ["B", 0.8337, 0.3429, 0.9002], ["B", 0.5727, 0.9843, 0.7628], ["N", 0.3575, 0.6824, 0.9626], ["O", 0.4724, 0.1618, 0.6904], ["O", 0.3577, 0.2207, 0.8579], ["B", 0.8055, 0.736, 0.9413], ["Sc", 0.6522, 0.2039, 0.7177], ["Sc", 0.1657, 0.5666, 0.6622], ["N", 0.3129, 0.2007, 0.6354], ["O", 0.3741, 0.2828, 0.7157], ["O", 0.6606, 0.7006, 0.8126], ["B", 0.7016, 0.0573, 0.8973], ["O", 0.9634, 0.6577, 0.8559], ["B", 0.2997, 0.0785, 0.8476], ["O", 0.2298, 0.69, 0.8678], ["N", 0.8514, 0.6744, 0.6886], ["O", 0.6653, 0.8321, 0.6305], ["Sc", 0.1738, 0.9882, 0.9427], ["O", 0.5838, 0.4195, 0.788], ["Sc", 0.1597, 0.1125, 0.7507], ["O", 0.6203, 0.6454, 0.8638], ["B", 0.7727, 0.8912, 0.7025], ["O", 0.9449, 0.4731, 0.9647], ["O", 0.8313, 0.6753, 0.6303], ["O", 0.8664, 0.6658, 0.7661], ["O", 0.6101, 0.1098, 0.7786], ["O", 0.001, 0.4983, 0.6317], ["O", 0.8966, 0.3941, 0.8742], ["O", 0.3033, 0.2695, 0.7753], ["O", 0.3212, 0.6552, 0.6315], ["O", 0.2145, 0.8496, 0.6322], ["O", 0.8588, 0.1811, 0.7876], ["O", 0.454, 0.4791, 0.8327], ["Sc", 0.5326, 0.7759, 0.7304], ["Sc", 0.1524, 0.7726, 0.8366], ["B", 0.2197, 0.9197, 0.8931], ["O", 0.1085, 0.4809, 0.7458], ["Sc", 0.4115, 0.2881, 0.8134], ["O", 0.6506, 0.974, 0.925], ["Sc", 0.4713, 0.4181, 0.7509], ["O", 0.8109, 0.1549, 0.9632], ["B", 0.2694, 0.3035, 0.6447], ["O", 0.3244, 0.1561, 0.9645], ["O", 0.5095, 0.0132, 0.9664], ["O", 0.0549, 0.6068, 0.8073], ["O", 0.6929, 0.9891, 0.8732], ["O", 0.1757, 0.5462, 0.9091], ["O", 0.5909, 0.874, 0.7713], ["O", 0.3155, 0.067, 0.818], ["B", 0.7419, 0.1168, 0.9378], ["Sc", 0.396, 0.8655, 0.9391], ["O", 0.8317, 0.2253, 0.7382], ["O", 0.9977, 0.9992, 0.6299], ["Sc", 0.2499, 0.8322, 0.7132], ["O", 0.0266, 0.3692, 0.6792], ["O", 0.3119, 0.6677, 0.72], ["O", 0.5283, 0.5072, 0.6313], ["O", 0.0079, 0.1697, 0.7488], ["B", 0.6684, 0.3768, 0.774], ["O", 0.092, 0.8172, 0.9078], ["Sc", 0.6912, 0.6797, 0.6571], ["O", 0.6068, 0.5027, 0.6864], ["Sc", 0.9505, 0.1991, 0.7051], ["O", 0.3221, 0.3717, 0.6715], ["N", 0.7836, 0.3649, 0.7885], ["O", 0.4997, 0.4785, 0.9631], ["Sc", 0.853, 0.4664, 0.835], ["N", 0.766, 0.1984, 0.9108], ["O", 0.3634, 0.8593, 0.6735], ["B", 0.3773, 0.1545, 0.7108], ["O", 0.1032, 0.7595, 0.7485], ["O", 0.6363, 0.8141, 0.6879], ["O", 0.7584, 0.4014, 0.6905], ["O", 0.4207, 0.7092, 0.901], ["O", 0.0143, 0.9998, 0.9633], ["Sc", 0.5276, 0.4098, 0.8726], ["O", 0.1788, 0.3391, 0.6302], ["B", 0.9981, 0.7869, 0.7596], ["Sc", 0.0785, 0.0248, 0.6677], ["Sc", 0.3068, 0.5118, 0.9393], ["O", 0.4812, 0.9801, 0.6311], ["O", 0.1983, 0.8428, 0.9649], ["O", 0.763, 0.7783, 0.9196], ["Sc", 0.6342, 0.7935, 0.8902], ["O", 0.2915, 0.0412, 0.7278], ["O", 0.6543, 0.3882, 0.8469], ["B", 0.5788, 0.6124, 0.8342], ["O", 0.0772, 0.653, 0.6891], ["O", 0.5473, 0.4149, 0.9173], ["O", 0.8822, 0.991, 0.685], ["O", 0.6299, 0.3459, 0.7449], ["N", 0.6736, 0.3781, 0.9612], ["O", 0.335, 0.9848, 0.9125], ["B", 0.2258, 0.5235, 0.7294], ["O", 0.138, 0.1844, 0.6998], ["O", 0.7413, 0.1451, 0.6848], ["O", 0.1744, 0.351, 0.9637], ["O", 0.6646, 0.3242, 0.632], ["O", 0.7704, 0.8826, 0.7314], ["O", 0.52, 0.9768, 0.7343], ["B", 0.2716, 0.3212, 0.701], ["Sc", 0.8423, 0.3307, 0.6579], ["B", 0.3459, 0.8898, 0.6461], ["O", 0.2793, 0.4311, 0.721], ["B", 0.8203, 0.4415, 0.9498], ["O", 0.8455, 0.455, 0.9191], ["Sc", 0.0231, 0.6142, 0.8935], ["B", 0.2793, 0.6469, 0.8907], ["Sc", 0.6516, 0.9762, 0.6574], ["B", 0.7486, 0.2171, 0.7862], ["B", 0.9045, 0.1931, 0.7594]]}, "structure_after_r2scan": {"lattice_angstrom": [[9.228, 5.328, 0.0], [-9.228, 5.328, 0.0], [0.0, 0.0, 45.994]], "sites_fractional": [["Si", 0.9988, 0.4985, 0.5962], ["Si", 0.1739, 0.836, 0.5966], ["Si", 0.9991, 0.9983, 0.595], ["Si", 0.1672, 0.3318, 0.5947], ["Si", 0.3315, 0.6618, 0.5972], ["Si", 0.3284, 0.1704, 0.5968], ["Si", 0.508, 0.5019, 0.5961], ["Si", 0.6666, 0.8301, 0.5951], ["Si", 0.4971, 0.998, 0.5936], ["Si", 0.665, 0.3304, 0.5954], ["Si", 0.8361, 0.6682, 0.5956], ["Si", 0.827, 0.1579, 0.5956], ["C", 0.1666, 0.6658, 0.583], ["C", 0.3333, 0.0041, 0.5824], ["C", 0.1641, 0.1658, 0.5812], ["C", 0.3364, 0.4992, 0.5827], ["C", 0.4981, 0.8304, 0.5824], ["C", 0.4995, 0.3318, 0.5823], ["C", 0.6691, 0.6672, 0.5813], ["C", 0.8319, 0.9966, 0.5816], ["C", 0.6646, 0.1642, 0.5816], ["C", 0.8328, 0.4982, 0.5826], ["C", 0.0055, 0.8335, 0.5826], ["C", 0.9976, 0.3299, 0.5832], ["Si", 0.1663, 0.6666, 0.5416], ["Si", 0.3329, 0.0013, 0.5411], ["Si", 0.1664, 0.1665, 0.5408], ["Si", 0.3344, 0.5003, 0.5414], ["Si", 0.4994, 0.8321, 0.5412], ["Si", 0.4996, 0.3329, 0.5413], ["Si", 0.6669, 0.6667, 0.5409], ["Si", 0.833, 0.9994, 0.5409], ["Si", 0.6661, 0.1662, 0.5408], ["Si", 0.8332, 0.4998, 0.5414], ["Si", 0.0015, 0.8332, 0.5414], ["Si", 0.9994, 0.3323, 0.5415], ["C", 0.1667, 0.5, 0.5275], ["C", 0.3333, 0.8333, 0.5275], ["C", 0.1667, 1.0, 0.5275], ["C", 0.3333, 0.3333, 0.5275], ["C", 0.5, 0.6667, 0.5275], ["C", 0.5, 0.1667, 0.5275], ["C", 0.6667, 0.5, 0.5275], ["C", 0.8333, 0.8333, 0.5275], ["C", 0.6667, 1.0, 0.5275], ["C", 0.8333, 0.3333, 0.5275], ["C", 0.0, 0.6667, 0.5275], ["C", 0.0, 0.1667, 0.5275], ["Si", 0.1667, 0.5, 0.4863], ["Si", 0.3333, 0.8333, 0.4863], ["Si", 0.1667, 1.0, 0.4863], ["Si", 0.3333, 0.3333, 0.4863], ["Si", 0.5, 0.6667, 0.4863], ["Si", 0.5, 0.1667, 0.4863], ["Si", 0.6667, 0.5, 0.4863], ["Si", 0.8333, 0.8333, 0.4863], ["Si", 0.6667, 1.0, 0.4863], ["Si", 0.8333, 0.3333, 0.4863], ["Si", 0.0, 0.6667, 0.4863], ["Si", 0.0, 0.1667, 0.4863], ["C", 0.1667, 0.6667, 0.4726], ["C", 0.3333, 0.0, 0.4726], ["C", 0.1667, 0.1667, 0.4726], ["C", 0.3333, 0.5, 0.4726], ["C", 0.5, 0.8333, 0.4726], ["C", 0.5, 0.3333, 0.4726], ["C", 0.6667, 0.6667, 0.4726], ["C", 0.8333, 0.0, 0.4726], ["C", 0.6667, 0.1667, 0.4726], ["C", 0.8333, 0.5, 0.4726], ["C", 0.0, 0.8333, 0.4726], ["C", 0.0, 0.3333, 0.4726], ["Si", 0.1667, 0.6667, 0.4316], ["Si", 0.3333, 0.0, 0.4316], ["Si", 0.1667, 0.1667, 0.4316], ["Si", 0.3333, 0.5, 0.4316], ["Si", 0.5, 0.8333, 0.4316], ["Si", 0.5, 0.3333, 0.4316], ["Si", 0.6667, 0.6667, 0.4316], ["Si", 0.8333, 0.0, 0.4316], ["Si", 0.6667, 0.1667, 0.4316], ["Si", 0.8333, 0.5, 0.4316], ["Si", 0.0, 0.8333, 0.4316], ["Si", 0.0, 0.3333, 0.4316], ["C", 1.0, 0.5, 0.418], ["C", 0.1667, 0.8333, 0.418], ["C", 0.0, 0.0, 0.418], ["C", 0.1667, 0.3333, 0.418], ["C", 0.3333, 0.6667, 0.418], ["C", 0.3333, 0.1667, 0.418], ["C", 0.5, 0.5, 0.418], ["C", 0.6667, 0.8333, 0.418], ["C", 0.5, 1.0, 0.418], ["C", 0.6667, 0.3333, 0.418], ["C", 0.8333, 0.6667, 0.418], ["C", 0.8333, 0.1667, 0.418], ["Si", 1.0, 0.5, 0.3768], ["Si", 0.1667, 0.8333, 0.3768], ["Si", 0.0, 0.0, 0.3768], ["Si", 0.1667, 0.3333, 0.3768], ["Si", 0.3333, 0.6667, 0.3768], ["Si", 0.3333, 0.1667, 0.3768], ["Si", 0.5, 0.5, 0.3768], ["Si", 0.6667, 0.8333, 0.3768], ["Si", 0.5, 1.0, 0.3768], ["Si", 0.6667, 0.3333, 0.3768], ["Si", 0.8333, 0.6667, 0.3768], ["Si", 0.8333, 0.1667, 0.3768], ["C", 0.1667, 0.6667, 0.3631], ["C", 0.3333, 0.0, 0.3631], ["C", 0.1667, 0.1667, 0.3631], ["C", 0.3333, 0.5, 0.3631], ["C", 0.5, 0.8333, 0.3631], ["C", 0.5, 0.3333, 0.3631], ["C", 0.6667, 0.6667, 0.3631], ["C", 0.8333, 0.0, 0.3631], ["C", 0.6667, 0.1667, 0.3631], ["C", 0.8333, 0.5, 0.3631], ["C", 0.0, 0.8333, 0.3631], ["C", 0.0, 0.3333, 0.3631], ["H", 0.1667, 0.6667, 0.3399], ["H", 0.3333, 0.0, 0.3399], ["H", 0.1667, 0.1667, 0.3399], ["H", 0.3333, 0.5, 0.3399], ["H", 0.5, 0.8333, 0.3399], ["H", 0.5, 0.3333, 0.3399], ["H", 0.6667, 0.6667, 0.3399], ["H", 0.8333, 0.0, 0.3399], ["H", 0.6667, 0.1667, 0.3399], ["H", 0.8333, 0.5, 0.3399], ["H", 0.0, 0.8333, 0.3399], ["H", 0.0, 0.3333, 0.3399], ["Si", 0.9897, 0.4953, 0.9999], ["Si", 0.1724, 0.8332, 0.0005], ["Si", 0.0051, 0.0007, 0.9986], ["Si", 0.167, 0.3346, 0.9987], ["Si", 0.3353, 0.6664, 0.9989], ["Si", 0.3309, 0.1647, 0.9997], ["Si", 0.4972, 0.4949, 0.0003], ["Si", 0.6638, 0.8328, 0.0071], ["Si", 0.5011, 0.0066, 0.0014], ["Si", 0.6653, 0.3414, 0.9995], ["Si", 0.8388, 0.6721, 0.9992], ["Si", 0.828, 0.1653, 0.9991], ["C", 0.1639, 0.6613, 0.0125], ["C", 0.3339, 0.001, 0.0149], ["C", 0.1658, 0.1685, 0.0134], ["C", 0.3345, 0.5002, 0.0135], ["C", 0.4992, 0.8361, 0.0145], ["C", 0.4977, 0.3317, 0.0139], ["C", 0.6657, 0.6655, 0.0129], ["C", 0.8341, 0.0002, 0.0123], ["C", 0.6685, 0.1734, 0.0134], ["C", 0.8314, 0.5039, 0.0145], ["C", 0.004, 0.8353, 0.0136], ["C", 0.9968, 0.3308, 0.0123], ["Si", 0.1655, 0.6649, 0.0541], ["Si", 0.3332, 0.0006, 0.055], ["Si", 0.1668, 0.1669, 0.0542], ["Si", 0.3331, 0.4994, 0.0544], ["Si", 0.4991, 0.8335, 0.0556], ["Si", 0.499, 0.3323, 0.0547], ["Si", 0.6662, 0.6657, 0.0552], ["Si", 0.8343, 0.0007, 0.055], ["Si", 0.6673, 0.1691, 0.0545], ["Si", 0.8334, 0.501, 0.0548], ["Si", 0.0015, 0.8337, 0.0544], ["Si", 0.9993, 0.3328, 0.054], ["C", 0.1667, 0.5, 0.0683], ["C", 0.3333, 0.8333, 0.0683], ["C", 0.1667, 1.0, 0.0683], ["C", 0.3333, 0.3333, 0.0683], ["C", 0.5, 0.6667, 0.0683], ["C", 0.5, 0.1667, 0.0683], ["C", 0.6667, 0.5, 0.0683], ["C", 0.8333, 0.8333, 0.0683], ["C", 0.6667, 1.0, 0.0683], ["C", 0.8333, 0.3333, 0.0683], ["C", 0.0, 0.6667, 0.0683], ["C", 0.0, 0.1667, 0.0683], ["Si", 0.1667, 0.5, 0.1095], ["Si", 0.3333, 0.8333, 0.1095], ["Si", 0.1667, 1.0, 0.1095], ["Si", 0.3333, 0.3333, 0.1095], ["Si", 0.5, 0.6667, 0.1095], ["Si", 0.5, 0.1667, 0.1095], ["Si", 0.6667, 0.5, 0.1095], ["Si", 0.8333, 0.8333, 0.1095], ["Si", 0.6667, 1.0, 0.1095], ["Si", 0.8333, 0.3333, 0.1095], ["Si", 0.0, 0.6667, 0.1095], ["Si", 0.0, 0.1667, 0.1095], ["C", 0.1667, 0.6667, 0.1232], ["C", 0.3333, 0.0, 0.1232], ["C", 0.1667, 0.1667, 0.1232], ["C", 0.3333, 0.5, 0.1232], ["C", 0.5, 0.8333, 0.1232], ["C", 0.5, 0.3333, 0.1232], ["C", 0.6667, 0.6667, 0.1232], ["C", 0.8333, 0.0, 0.1232], ["C", 0.6667, 0.1667, 0.1232], ["C", 0.8333, 0.5, 0.1232], ["C", 0.0, 0.8333, 0.1232], ["C", 0.0, 0.3333, 0.1232], ["Si", 0.1667, 0.6667, 0.1642], ["Si", 0.3333, 0.0, 0.1642], ["Si", 0.1667, 0.1667, 0.1642], ["Si", 0.3333, 0.5, 0.1642], ["Si", 0.5, 0.8333, 0.1642], ["Si", 0.5, 0.3333, 0.1642], ["Si", 0.6667, 0.6667, 0.1642], ["Si", 0.8333, 0.0, 0.1642], ["Si", 0.6667, 0.1667, 0.1642], ["Si", 0.8333, 0.5, 0.1642], ["Si", 0.0, 0.8333, 0.1642], ["Si", 0.0, 0.3333, 0.1642], ["C", 1.0, 0.5, 0.1778], ["C", 0.1667, 0.8333, 0.1778], ["C", 0.0, 0.0, 0.1778], ["C", 0.1667, 0.3333, 0.1778], ["C", 0.3333, 0.6667, 0.1778], ["C", 0.3333, 0.1667, 0.1778], ["C", 0.5, 0.5, 0.1778], ["C", 0.6667, 0.8333, 0.1778], ["C", 0.5, 1.0, 0.1778], ["C", 0.6667, 0.3333, 0.1778], ["C", 0.8333, 0.6667, 0.1778], ["C", 0.8333, 0.1667, 0.1778], ["Si", 1.0, 0.5, 0.219], ["Si", 0.1667, 0.8333, 0.219], ["Si", 0.0, 0.0, 0.219], ["Si", 0.1667, 0.3333, 0.219], ["Si", 0.3333, 0.6667, 0.219], ["Si", 0.3333, 0.1667, 0.219], ["Si", 0.5, 0.5, 0.219], ["Si", 0.6667, 0.8333, 0.219], ["Si", 0.5, 1.0, 0.219], ["Si", 0.6667, 0.3333, 0.219], ["Si", 0.8333, 0.6667, 0.219], ["Si", 0.8333, 0.1667, 0.219], ["C", 0.1667, 0.6667, 0.2327], ["C", 0.3333, 0.0, 0.2327], ["C", 0.1667, 0.1667, 0.2327], ["C", 0.3333, 0.5, 0.2327], ["C", 0.5, 0.8333, 0.2327], ["C", 0.5, 0.3333, 0.2327], ["C", 0.6667, 0.6667, 0.2327], ["C", 0.8333, 0.0, 0.2327], ["C", 0.6667, 0.1667, 0.2327], ["C", 0.8333, 0.5, 0.2327], ["C", 0.0, 0.8333, 0.2327], ["C", 0.0, 0.3333, 0.2327], ["H", 0.1667, 0.6667, 0.2559], ["H", 0.3333, 0.0, 0.2559], ["H", 0.1667, 0.1667, 0.2559], ["H", 0.3333, 0.5, 0.2559], ["H", 0.5, 0.8333, 0.2559], ["H", 0.5, 0.3333, 0.2559], ["H", 0.6667, 0.6667, 0.2559], ["H", 0.8333, 0.0, 0.2559], ["H", 0.6667, 0.1667, 0.2559], ["H", 0.8333, 0.5, 0.2559], ["H", 0.0, 0.8333, 0.2559], ["H", 0.0, 0.3333, 0.2559], ["O", 0.7956, 0.1374, 0.6308], ["Sc", 0.7434, 0.7647, 0.7748], ["O", 0.0152, 0.9143, 0.7697], ["B", 0.0122, 0.714, 0.6879], ["O", 0.5604, 0.6211, 0.752], ["N", 0.2092, 0.9492, 0.8655], ["Sc", 0.5162, 0.328, 0.659], ["B", 0.5715, 0.418, 0.947], ["O", 0.106, 0.8651, 0.6901], ["B", 0.7514, 0.5151, 0.6907], ["Sc", 0.0028, 0.5514, 0.7699], ["N", 0.8413, 0.6775, 0.9627], ["B", 0.8319, 0.3369, 0.9005], ["B", 0.5924, 0.9861, 0.7652], ["N", 0.3609, 0.6814, 0.9627], ["O", 0.4656, 0.1776, 0.6941], ["O", 0.3635, 0.2184, 0.8606], ["B", 0.813, 0.7407, 0.9416], ["Sc", 0.6545, 0.1977, 0.7178], ["Sc", 0.1596, 0.5345, 0.6617], ["N", 0.3166, 0.1955, 0.6344], ["O", 0.3464, 0.284, 0.7204], ["O", 0.6706, 0.6983, 0.814], ["B", 0.697, 0.0511, 0.8978], ["O", 0.9661, 0.6532, 0.8576], ["B", 0.3015, 0.0763, 0.8499], ["O", 0.2349, 0.6912, 0.8693], ["N", 0.8621, 0.6589, 0.6884], ["O", 0.6627, 0.8239, 0.631], ["Sc", 0.1744, 0.9886, 0.943], ["O", 0.6063, 0.4248, 0.7899], ["Sc", 0.1718, 0.1129, 0.7571], ["O", 0.6342, 0.644, 0.8651], ["B", 0.7708, 0.8763, 0.7027], ["O", 0.9433, 0.4698, 0.9648], ["O", 0.8381, 0.6768, 0.6303], ["O", 0.8704, 0.662, 0.7667], ["O", 0.6351, 0.1093, 0.7819], ["O", 0.9964, 0.4874, 0.6321], ["O", 0.8968, 0.387, 0.8746], ["O", 0.3245, 0.2718, 0.7797], ["O", 0.3183, 0.6544, 0.6325], ["O", 0.2152, 0.8553, 0.633], ["O", 0.8904, 0.1934, 0.7857], ["O", 0.4654, 0.4768, 0.8346], ["Sc", 0.5377, 0.7743, 0.7322], ["Sc", 0.1566, 0.7732, 0.8381], ["B", 0.2158, 0.9142, 0.8943], ["O", 0.1191, 0.4813, 0.7486], ["Sc", 0.4399, 0.2871, 0.8167], ["O", 0.6461, 0.9677, 0.9255], ["Sc", 0.4883, 0.4155, 0.7539], ["O", 0.8087, 0.1495, 0.9633], ["B", 0.2739, 0.2964, 0.6442], ["O", 0.3256, 0.1554, 0.9647], ["O", 0.5091, 0.0119, 0.9666], ["O", 0.0602, 0.6091, 0.8093], ["O", 0.6879, 0.9825, 0.8736], ["O", 0.1778, 0.5386, 0.9095], ["O", 0.6079, 0.8731, 0.7731], ["O", 0.3269, 0.0643, 0.8208], ["B", 0.7375, 0.1112, 0.9381], ["Sc", 0.3939, 0.8634, 0.9398], ["O", 0.8422, 0.2201, 0.7366], ["O", 0.9994, 0.9994, 0.6298], ["Sc", 0.2566, 0.8343, 0.714], ["O", 0.0063, 0.3435, 0.6772], ["O", 0.3194, 0.6788, 0.7249], ["O", 0.535, 0.506, 0.6313], ["O", 0.0297, 0.1753, 0.7459], ["B", 0.6846, 0.3758, 0.7754], ["O", 0.0927, 0.8084, 0.9095], ["Sc", 0.6976, 0.6752, 0.6573], ["O", 0.6131, 0.4981, 0.6868], ["Sc", 0.9445, 0.1757, 0.7023], ["O", 0.3383, 0.3668, 0.6705], ["N", 0.8011, 0.3656, 0.7891], ["O", 0.4998, 0.4786, 0.9639], ["Sc", 0.8577, 0.4649, 0.8357], ["N", 0.762, 0.1921, 0.9111], ["O", 0.3794, 0.8806, 0.6741], ["B", 0.3679, 0.164, 0.7142], ["O", 0.109, 0.7619, 0.7498], ["O", 0.6318, 0.8012, 0.6893], ["O", 0.754, 0.3849, 0.6904], ["O", 0.4237, 0.6937, 0.9008], ["O", 0.0148, 0.9977, 0.9637], ["Sc", 0.5335, 0.4096, 0.874], ["O", 0.183, 0.3371, 0.6311], ["B", 0.0017, 0.7853, 0.7611], ["Sc", 0.0806, 0.0079, 0.6667], ["Sc", 0.3142, 0.5102, 0.9394], ["O", 0.4802, 0.9813, 0.6303], ["O", 0.1991, 0.8435, 0.9654], ["O", 0.7771, 0.7894, 0.9199], ["Sc", 0.6388, 0.7907, 0.8909], ["O", 0.2904, 0.0458, 0.7309], ["O", 0.6536, 0.3789, 0.847], ["B", 0.5904, 0.6104, 0.8355], ["O", 0.0954, 0.6457, 0.6891], ["O", 0.5482, 0.4188, 0.9184], ["O", 0.8812, 0.966, 0.6845], ["O", 0.6368, 0.3373, 0.7468], ["N", 0.6727, 0.3772, 0.9616], ["O", 0.3338, 0.9814, 0.913], ["B", 0.2243, 0.5286, 0.7287], ["O", 0.136, 0.1826, 0.6927], ["O", 0.7281, 0.1235, 0.6849], ["O", 0.1778, 0.3514, 0.9637], ["O", 0.663, 0.3196, 0.6314], ["O", 0.7744, 0.8755, 0.7317], ["O", 0.534, 0.98, 0.7374], ["B", 0.2625, 0.3218, 0.6981], ["Sc", 0.8304, 0.3125, 0.6564], ["B", 0.3477, 0.8968, 0.6464], ["O", 0.2497, 0.4422, 0.7096], ["B", 0.8182, 0.4367, 0.9499], ["O", 0.8426, 0.4484, 0.9193], ["Sc", 0.0264, 0.6078, 0.8946], ["B", 0.2824, 0.6399, 0.8913], ["Sc", 0.6304, 0.9567, 0.6576], ["B", 0.7749, 0.221, 0.7864], ["B", 0.9268, 0.2003, 0.7571]]}, "definitions": "The barrier for holes is the channel's valence edge less the insulator's, and that for electrons is the insulator's conduction edge less the channel's. By our own rule, the glass's valence edge passes over one filled level for every 20 anions, which in oxides usually puts it 0.2 to 0.7 eV under the highest, and with nitrogen can put it further. Its conduction edge passes over up to as many empty levels that are spread over fewer than ten atoms.", "run_times": ["r²SCAN and HSE06 on the channel's crystal (8 atoms): 8 s on 16 vCPUs (Intel Xeon).", "melt, quench and vibrations of the glass with PET-MAD, 6 runs (121 atoms): 3,296 to 3,415 s each on 4 vCPUs (AMD EPYC).", "r²SCAN relaxation of the glass in the DFT code, 6 runs (121 atoms): 228 to 532 s each on 16 vCPUs (AMD EPYC).", "levels of the glass in the DFT code, once with HSE06 and twice with dielectric-dependent PBE0, 6 runs (121 atoms): 295 to 1,188 s each on 16 vCPUs (AMD EPYC, Intel Xeon).", "melt and quench of the insulator on the channel with PET-MAD, 10 runs (291 atoms): 1,593 to 5,458 s each on 16 vCPUs (AMD EPYC).", "r²SCAN relaxation of the stack in the DFT code, 10 runs (387 atoms): 239 to 724 s each on 16 vCPUs (AMD EPYC, Intel Xeon)."]}